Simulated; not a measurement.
{"formula": "RbCuHfSe2S", "space_group": "Cmcm", "property": "orbital make-up of the electronic states", "method": {"name": "r²SCAN, with Löwdin's projections of the states", "program": "our DFT code", "known_error": "In our tests on 61 crystals, our DFT code and VASP agreed within 0.05 eV on a centre and 1 point on a share nine times in ten, but another choice of orbitals often changes a share by 10 to 60% of itself, and typically moves a centre by 0.1 eV, or by 0.3 for an early metal's d and 0.7 for a metal's p."}, "notes": ["Our DFT code projects the states on free atoms' orbitals, made orthogonal by Löwdin's method, and our own script averages over energy, so counts and shares are approximate.", "A shell's centre is the mean energy of the middle 80% of its filled states, over all its element's atoms, and its marks are the means around their 10% and 90% points. Its count includes its share of the bonds, so a formally empty shell has one too.", "Energies are from the valence-band top, and states are counted down to −12 eV, or −17 for Rb 4p, Hf 5d, Se 4p and S 3p. A shell may have gaps between its marks, so its centre is a mean and needn't be a level. Weight in a distant band can pull a mark far out, and the centre too.", "The shares of the highest filled and the lowest empty state are means over any states that are degenerate with them. Those within 0.3 eV can differ, since a flatter band nearby can outweigh that state.", "The rest of the states lies in shells that aren't named, such as most elements' outer s, or in no orbital, as between the atoms. Most metals' empty p shells aren't projected on, so their neighbours' counts and shares take in part of that weight.", "These states are calculated without spin–orbit coupling, which would split Hf 5d, Rb 4p and Se 4p.", "The remaining notes are on the crystal's structure and ground state.", "r²SCAN puts Cu's and Ag's filled d levels too high, so such a compound's gap is typically 0.6 to 1.1 eV too narrow, and can close."], "values": {"filled_shells": {"Rb 4p": {"electrons_per_atom": 6.0, "centre_eV": -11.47, "lower_mark_eV": -11.8, "upper_mark_eV": -11.4}, "Cu 3d": {"electrons_per_atom": 9.7, "centre_eV": -2.38, "lower_mark_eV": -4.0, "upper_mark_eV": -1.0}, "Hf 5d": {"electrons_per_atom": 2.7, "centre_eV": null, "lower_mark_eV": null, "upper_mark_eV": -1.5}, "Se 4p": {"electrons_per_atom": 4.8, "centre_eV": -3.07, "lower_mark_eV": -4.8, "upper_mark_eV": -1.1}, "S 3p": {"electrons_per_atom": 4.9, "centre_eV": -3.79, "lower_mark_eV": -5.6, "upper_mark_eV": -0.9}}, "shares_within_0.3_eV_of_the_valence_band_top_percent": {"Cu 3d": 36, "S 3p": 33, "Se 4p": 26, "Hf 5d": 3, "the rest": 2}, "shares_within_0.3_eV_of_the_conduction_band_bottom_percent": {"Hf 5d": 75, "Se 4p": 12, "Cu 3d": 2, "S 3p": 1, "the rest": 10}, "shares_of_the_highest_filled_state_percent": {"S 3p": 36, "Cu 3d": 34, "Se 4p": 29, "the rest": 1}, "shares_of_the_lowest_empty_state_percent": {"Hf 5d": 76, "Se 4p": 8, "Cu 3d": 3, "S 3p": 1, "the rest": 13}}, "structure": {"cell": {"a": 3.844, "b": 15.109, "c": 9.923}, "sites": [["Rb", "4c", 0, 0.2626, 0.25], ["Cu", "4c", 0, 0.5333, 0.25], ["Hf", "4a", 0, 0, 0], ["Se", "8f", 0, 0.3791, 0.5478], ["S", "4c", 0, 0.9472, 0.25]], "relaxed_in": "r²SCAN", "starting_structure": "a calculated one from the Open Quantum Materials Database"}, "ground_state": {"method": "r²SCAN", "program": "our DFT code", "energy_above_hull_meV_per_atom": 0, "magnetic_order": "none"}, "notes_on_the_results": {"notes": ["Part of Hf 5d lies far down, among the s bands, which pull its lower mark down to −11.2 eV, and can pull its centre too, which comes out at −4.10 eV, so neither is given as a value.", "The highest energy at which Rb 4p holds most of the states is −11.29 eV, and the next band begins 5.15 eV above that."]}, "run_times": {"this_property": ["Our DFT code, r²SCAN single point with density of states (12 atoms, 192 k-points, 1,350-point k-mesh for the density of states): 59 s on 16 vCPUs (Intel Xeon)."]}}